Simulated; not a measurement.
{"formula": "Cu2TiSe3", "space_group": "C2/m", "property": "point defect", "of": {"defect": "N on Se's site", "site": ["Se", "4i", 0.0901, 0, 0.8431]}, "method": {"name": "HSE06 supercell at one k-point, with the atoms held where r²SCAN left them after a search in PBEsol, and corrected for its size", "program": "VASP 6.6.1, with our DFT code for the band gap and the permittivities, and pydefect 0.10.1 for the correction"}, "notes": ["Only the nearest neighbours are listed, so longer bonds may be left out.", "A shallow level's depth isn't the hybrid's own, since the model takes its mass and permittivity from the study in r²SCAN.", "The remaining notes are on the crystal's structure and ground state.", "r²SCAN puts Cu's and Ag's filled d levels too high, so such a compound's gap is typically 0.6 to 1.1 eV too narrow, and can close."], "caution": "Some of these results are doubtful; see the notes after them.", "values": {"host_band_gap_eV": 0.84, "stable_charges": [0, -1], "transition_levels": [{"charges": "0/-1", "above_valence_band_eV": 0.03, "below_conduction_band_eV": 0.81, "kind": "shallow acceptor"}]}, "structure": {"cell": {"a": 18.724, "b": 3.758, "c": 6.691, "beta": 95.09}, "sites": [["Cu", "4i", 0.0418, 0, 0.1635], ["Cu", "4i", 0.2898, 0, 0.5626], ["Ti", "4i", 0.3532, 0, 0.9427], ["Se", "4i", 0.0901, 0, 0.8431], ["Se", "4i", 0.2448, 0, 0.2107], ["Se", "4i", 0.4172, 0, 0.6409]], "relaxed_in": "r²SCAN", "starting_structure": "a calculated one, made by putting other elements into a structure from the Materials Project or the Crystallography Open Database and relaxing it with the learned potential PET-OMat"}, "ground_state": {"method": "r²SCAN", "program": "our DFT code", "energy_above_hull_meV_per_atom": 0, "magnetic_order": "none"}, "notes_on_the_results": {"notes": ["Charges from +1 to −1 were calculated, in a supercell of 48 atoms whose images lie 10.1 Å apart. There, at one mean-value k-point, away from Γ, VASP relaxed eleven defect structures with PBEsol, and then, with r²SCAN, the best at each charge that the defect held. A relaxation stops, often at its first step in the second functional, once it is predicted to gain under 4 meV more in the first or 8 meV in the second, and that gain is counted. One that runs out of steps may have up to 50 meV left. The size correction (after Kumagai and Oba) uses a static permittivity of 12 to 31 by axis, from our DFT code's perturbation theory with r²SCAN. That functional gives this crystal a direct gap of only 0.47 eV, so the permittivity is a rough one, from a coarse k-mesh that avoids the points of high symmetry. Of three sites it is on the one that is lowest at a charge of −1, by 0.36 and 1.12 eV in PBEsol. Its other charges were started only there, and on another site its levels may differ.", "VASP then ran HSE06 on two of the defect's structures and on the perfect cell, with the atoms held. Those are the states that were stable in r²SCAN or might become so, and the hybrid hasn't tested any other charge. The valence-band top is the perfect cell's highest level, moved by r²SCAN's step from its k-point to the true top, and the gap of 0.8 eV is HSE06's by our DFT code.", "As the Fermi level rises through the gap, the defect's charge goes from 0 to −1. (0/−1) is shallow: no deeper state of its hole was found, and a hydrogen-like model with a calculated band mass of 0.59 free-electron masses binds it by roughly 0.026 eV. No positive state was found to be stable in the gap.", "Counting from the valence-band top, the study from r²SCAN's energies, in the same gap, has (0/−1) shallow, about 0.026 eV from the valence-band top by a hydrogen-like model.", "At a charge of −1, it has 2 Ti at 1.89 Å and 2 Cu at 2.03 to 2.29 Å, where Se had 2 Cu at 2.40 to 2.47 Å and 2 Ti at 2.54 Å, and lies 0.7 Å off the site.", "In HSE06 some of the charge is in a band at a charge of 0, so that state is left out.", "These further numbers aren't settled. A state at a charge of 0 isn't counted, since some of the charge is in a band. If it is counted, then by HSE06's own states, at 0 and −1, (0/−1) lies 0.12 eV above the valence-band top. The energy of so spread a hole depends on the cell. At its one k-point, the perfect crystal's highest filled level lies 0.18 eV below the valence-band top, and the hole gains up to 0.14 eV by exchange with itself."], "on_the_method": {"known_error": "Only two deep acceptors' levels were checked, which were 0.06 and 0.13 eV deeper than measured."}}, "run_times": {"this_property": ["Our DFT code, r²SCAN single point (12 atoms, 36 k-points): 9 s on 4 vCPUs (Intel Xeon).", "Our DFT code, HSE06 single point with band energies (12 atoms, 80 k-points, bands at 4 k-points): 4.3 min on 16 vCPUs (AMD EPYC).", "Our DFT code, HSE06 single point (12 atoms, 80 k-points): 3.1 min on 16 vCPUs (AMD EPYC).", "Our DFT code, r²SCAN single point with band energies (12 atoms, 135 k-points, bands at 4 k-points): 23 s on 4 vCPUs (Intel Xeon).", "Our DFT code, r²SCAN DFPT permittivity and Born charges with their ground state (12 atoms, 36 k-points): 3.6 min on 16 vCPUs (AMD EPYC).", "Our DFT code, r²SCAN DFPT Γ-point phonons with their ground state (12 atoms, 36 k-points): 16 min on 16 vCPUs (AMD EPYC).", "pydefect, finite-size charge corrections, 11 runs: 2 to 3 s each on 4 vCPUs (AMD EPYC), summing to 28 s.", "Its runs, timed or not, include those on the perfect crystal, and the semilocal search for the defect's structures."]}}